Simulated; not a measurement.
{"film": "amorphous In–Zn oxide (In:Zn = 1:5)", "defect": "an oxygen vacancy", "method": "Plane-wave PAW DFT in VASP 6.6.1, with the potentials In_d, Ga_d_GW, Zn, O and H, at 450 eV, in a periodic amorphous cell of about 72 metal atoms, made self-consistent at the one k-point (¼, ¼, ¼). Each run begins with a rough one in PBEsol, which in a charged cell gives a BRMIX warning, as it starts from neutral atoms. Every run is a single point at a structure that r²SCAN relaxed in our DFT code, in a cell that a learned potential had quenched. A defect's structure is a minimum from a search about one site. It needn't be the lowest there, nor its charge the stable one. The cell has one defect for about 100 O, and a uniform background cancels any charge. Its O are matched to the perfect film's by the least movement, which also names any vacant site, and a distance from the defect is from the nearest of that site and its H. r²SCAN and LAK are meta-GGAs, and HSE06 is a screened hybrid. A shift is a core electron's binding energy, as XPS sees it, less its element's mean in the perfect cell. An initial-state shift has no hole, and is that of the depth of r²SCAN's 1s level, for the metals too. A shift with the hole comes from the cost in total energy of taking an electron from one atom's O 1s, In 3d, Ga 2p or Zn 2p shell and out of the cell, while the valence electrons relax, without spin, and the atoms and the other core electrons are held. That cost less the 1s level's depth is set against its mean over eight O, or two atoms of that metal, drawn at random from the perfect cell, and the difference is added to the initial-state shift. A defect's cell is aligned with the perfect one on the levels of the half of the atoms that lie furthest from the defect. The atoms described are any hydroxyl's O, the nearest metal to any H on metal and, where electrons are trapped, the nearby metal or pair of metals whose spheres gain most s electrons in r²SCAN. Beside an H, those must also match the metals that hold the electrons in our DFT code. If that leaves no O or no metal, the most changed one is added, which is that within 4 Å whose 1s level the defect moves most, up or down. In, Ga and Zn count as bonded to O within 2.65, 2.35 and 2.5 Å, and to H within 2.45, 2.2 and 2.25, and H to O within 1.3.", "film's_making": "The film is modelled by 6 cubic, periodic and stoichiometric cells of 150 atoms, with no surface and no hydrogen of their own. A learned potential cooled each from a melt, at 30 K/ps from 1,900 to 700 K, at no pressure. Most compositions were cooled more slowly, but those like this one then tend to crystallise. 2 more of this film's cells were dropped for beginning to crystallise. r²SCAN relaxed the cells to zero pressure, though a cube keeps a shear stress of about 1 GPa, and aged them: it put a vacancy (neutral, and +2) or a proton at each O, or a hydride beside each metal atom, relaxed, undid that and relaxed again, and kept any form that was over 0.04 eV lower with no O–O or metal–metal bond. A wider search can still find lower ones. A sputtered or ALD film isn't made so, and its structure may differ.", "known_errors": "An initial-state shift can have the wrong sign beside a defect: in our first 450 or so defects, r²SCAN's hole added 0.4 to 1.0 eV at a hydroxyl, and took 0.3 to 1.0 eV from a metal with trapped electrons, 0.2 ± 0.1 from a hydride's metal and 0.1 ± 0.2 from an O beside a vacancy. Beside a charged defect that was alone, with no free carriers, the shifts would be roughly 0.2 eV higher for each positive charge and lower for each negative one, which can be 100% of them, and that isn't added. The few drawn atoms leave the zero of the shifts with a hole unsure by about 0.04 eV, or 8% of a shift of 0.5 eV. In five defects' cells, a cutoff of 600 eV or four k-points moved r²SCAN's shifts by at most 0.01 eV, or 2% of their mean size. Between gases, such shifts were within about 5% of those of PySCF with all electrons, though each metal had only two or three gases. No larger cell was tried, and no second code has repeated a film.", "lab_check": "Against hydroxyls' measured O 1s shifts in eight crystalline hydroxides and oxyhydroxides, r²SCAN's were 14% (0.16 eV) off on average, mostly too small, which passes our bar of 25%. LAK's and HSE06's were 12% off. In amorphous InGaZnO₄, ZnGa₂O₄ and ZnAl₂O₄, seven separations of O 1s from a metal's line, less the same in that metal's own oxide, were 92% (0.23 eV) off in r²SCAN, which misses that bar, though the sources themselves scatter by 0.1 to 0.3 eV. The shifts of metal–metal bonds in GaSe and InSe had the right sign and were 33% too small, but are too few for a test. No shift at a vacancy or a hydride was checked.", "series": "XPS shifts: oxygen vacancies in amorphous In–Zn oxide (In:Zn = 1:5)", "cell": {"name": "cell 3, site 88, from a later search", "atoms_with_no_defect": "In12 Zn60 O78", "side_Å": 12.24, "film's_density_g/cm³": 5.92}, "charge": "+2", "metals_about_the_vacant_site_in_the_perfect_film": "Zn4", "atoms_within_4_Å_of_the_defect_or_described_below,_by_their_numbers_in_this_cell,_xyz_in_Å": "the vacant site: 0.00 0.00 0.00; Zn 55: -1.52 1.05 0.16; O 126: 0.23 2.01 -0.02; Zn 24: 0.32 -1.99 -0.23; Zn 38: 1.85 0.92 0.50; O 119: 1.85 -1.06 0.26; O 125: -1.67 0.20 2.06; O 85: -2.13 0.27 -1.63; O 124: 0.39 -1.65 -2.24; Zn 43: -0.61 -0.08 -2.81; O 92: -1.51 -2.66 -0.55; Zn 59: -0.68 -1.21 3.02; O 96: 0.67 1.42 -3.04; Zn 21: -2.95 -1.42 -1.01; Zn 13: 0.20 2.95 -1.90; O 123: 3.28 0.99 -0.87; Zn 63: 0.51 3.21 1.51; O 129: 1.05 -1.93 2.92; O 76: 2.92 0.66 2.22; Zn 58: 2.53 0.99 -2.62; O 112: -3.13 2.12 0.56; Zn 42: -3.14 -1.17 1.93; In 9: 2.94 -1.50 2.10; Zn 52: 3.72 -1.07 -0.83", "atoms": [{"line": "O 1s of atom 126", "is": "the most changed O within 4 Å", "neighbours_(and_how_many_O_each_metal_has)": "Zn at 1.97 Å (4 O), Zn at 2.01 Å (4 O), Zn at 2.01 Å (4 O), Zn at 2.10 Å (4 O)", "from_the_defect_Å": 2.02, "in_the_perfect_film": "Zn at 1.88 Å (4 O), Zn at 1.98 Å (4 O), Zn at 2.12 Å (4 O), In at 2.30 Å (6 O)", "moved_from_there_Å": 1.06, "initial-state_shift_in_r²SCAN_eV": 0.58, "of_which_the_change_from_the_perfect_film_eV": 0.45, "shift_with_the_hole_eV": {"r²SCAN": 0.45, "LAK": 0.48, "HSE06": 0.47}}, {"line": "Zn 2p of atom 24", "is": "the most changed metal within 4 Å", "neighbours": "O at 1.85, 1.97, 2.05 and 2.29 Å; nearest metal Zn at 2.67 Å", "from_the_defect_Å": 2.03, "in_the_perfect_film": "O at 2.00, 2.03, 2.09, 2.11 and 2.17 Å; nearest metal Zn at 2.77 Å", "moved_from_there_Å": 0.09, "initial-state_shift_in_r²SCAN_eV": 0.65, "of_which_the_change_from_the_perfect_film_eV": 0.75, "shift_with_the_hole_eV": {"r²SCAN": 0.45, "LAK": 0.49, "HSE06": 0.48}}], "other_atoms_within_4_Å": {"columns": "the atom (and its neighbours), its distance from the defect in Å, its initial-state shift in r²SCAN, and the change in that from the perfect film, in eV", "rows": ["Zn 55 (4 O) 1.86 0.33 0.16", "Zn 38 (4 O) 2.12 -0.12 -0.27", "O 119 (InZn3, was InZn4) 2.14 -0.44 0.23", "O 125 (Zn4) 2.66 0.35 0.38", "O 85 (Zn4) 2.69 0.54 0.18", "O 124 (Zn4) 2.81 -0.26 0.13", "Zn 43 (4 O) 2.88 -0.03 0.05", "O 92 (InZn3) 3.10 0.37 0.32", "Zn 59 (4 O) 3.32 0.12 0.07", "O 96 (InZn3) 3.42 0.12 -0.39", "Zn 21 (4 O) 3.42 0.04 0.01", "Zn 13 (4 O) 3.51 0.33 -0.18", "O 123 (Zn4) 3.53 -0.18 -0.24", "Zn 63 (4 O) 3.58 0.17 -0.35", "O 129 (In2Zn2) 3.66 -0.64 0.09", "O 76 (InZn3) 3.72 -0.20 -0.22", "Zn 58 (4 O) 3.77 -0.06 -0.19", "O 112 (InZn3) 3.82 -0.33 -0.09", "Zn 42 (4 O) 3.86 0.14 0.31", "In 9 (6 O) 3.91 -0.72 -0.18", "Zn 52 (5 O) 3.96 -0.45 -0.12"]}, "initial-state_shifts_in_r²SCAN_of_the_cell's_77_O": {"mean_change_from_the_perfect_film_of_the_11_within_4_Å_eV": 0.08, "greatest_eV": {"here": 0.74, "at_the_same_sites_in_the_perfect_film": 0.75}, "number_over_+0.8_eV": {"here": 0, "at_the_same_sites_in_the_perfect_film": 0}}, "rough_addition_to_the_shifts_beside_the_defect_if_it_were_alone,_with_no_background_or_free_carriers,_as_a_point_charge_in_the_film's_calculated_static_permittivity_eV": 0.45, "mean_seconds_for_one_hole_on_16_vCPUs,_with_the_last_two_starting_from_r²SCAN's_orbitals": {"the start in PBEsol": 172, "r²SCAN": 322, "LAK": 540, "HSE06": 2112}, "run_times": ["r²SCAN ground state, with core levels and field gradients, in VASP, 2 runs (149 to 150 atoms): 352 to 383 s each on 16 vCPUs (AMD EPYC).", "single points with a core hole in r²SCAN, then LAK, then HSE06, in VASP, 2 runs (149 atoms): 2,805 to 3,490 s each on 16 vCPUs (AMD EPYC, Intel Xeon).", "LAK ground state, with core levels and field gradients, in VASP (149 atoms): 352 s on 16 vCPUs (AMD EPYC).", "HSE06 ground state, with core levels and field gradients, in VASP (149 atoms): 2,248 s on 16 vCPUs (AMD EPYC)."]}